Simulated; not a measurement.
{"formula": "KSbBr2F4", "space_group": "P4_2/m", "property": "effective masses", "method": {"name": "r²SCAN without spin–orbit coupling or phonons, as the bare bands' conductivity masses, averaged over each edge's carriers at 300 K", "program": "The DFT code and BoltzTraP2 26.3.1", "known_error": "We have no test on bands as narrow as its holes', whose masses depend strongly on the functional, and whose real carriers often hop as small polarons, while in our tests the electrons' masses of 12 semiconductors were 8% off HSE06's."}, "notes": ["A carrier's mass is the harmonic mean over directions.", "The distance to the next band is the least at one k-point, among the states within 0.1 eV of the edge.", "Spin–orbit coupling on its heavy atoms can change the masses markedly.", "Spin–orbit coupling splits a degenerate valence top, and can make the holes' density-of-states mass lighter.", "Values are capped at 50 mₑ. A heavier mass is only rough, and the interpolation's noise can make it far too light.", "The remaining notes are on the crystal's structure and ground state.", "The gap of a halide in r²SCAN is typically 25 to 35% too narrow, by our tests."], "values": {"electron_mass_mₑ": 1.1, "electron_masses_by_direction_mₑ": {"in the ab plane": 0.78, "along c": 3.8}, "electron_density_of_states_mass_mₑ": 1.1, "effective_density_of_conduction_states_at_300_K_per_cm3": 3.1e+19, "conduction_bottom_at": "Γ", "distance_to_the_next_conduction_band_eV": 0.0, "hole_mass_mₑ": 4.0, "hole_masses_by_direction_mₑ": {"in the ab plane": 2.6, "along c": "over 50"}, "hole_density_of_states_mass_mₑ": 7.7, "effective_density_of_valence_states_at_300_K_per_cm3": 5.4e+20, "valence_top_at": "A", "distance_to_the_next_valence_band_eV": 0.0}, "structure": {"cell": {"a": 6.196, "c": 10.94}, "sites": [["K", "2e", 0, 0, 0.25], ["Sb", "2c", 0, 0.5, 0], ["Br", "4j", 0.2979, 0.2282, 0], ["F", "8k", 0.1441, 0.664, 0.1247]], "relaxed_in": "r²SCAN", "starting_structure": "a calculated one, made by putting other elements into a structure from the Materials Project or the Crystallography Open Database and relaxing it with the learned potential PET-OMat"}, "ground_state": {"method": "r²SCAN", "program": "dft", "energy_above_hull_meV_per_atom": 26, "magnetic_order": "none"}, "notes_on_the_results": {"notes": ["Holes, whose edge lies at A: 2.64 mₑ in the ab plane and over 6000 along c, with a harmonic mean of 3.96. Their density-of-states mass, with all bands and valleys, is 7.70 mₑ. Two bands meet at the edge, to within 5 meV."]}, "run_times": {"this_property": ["r²SCAN single point with band energies, 5 runs (16 atoms, 36 k-points): from 9 s (bands at 28 k-points) to 33 s (bands at 320 k-points) on 16 vCPUs (Intel Xeon), summing to 1.9 min.", "r²SCAN single point with band energies, 2 runs (16 atoms, 36 k-points): 15 s (bands at 1 k-point) and 20 s (bands at 12 k-points) on 4 vCPUs (Intel Xeon).", "BoltzTraP2, band interpolation and Boltzmann transport (16 atoms, 9 bands, 431 irreducible k-points): 15 s on 4 vCPUs (AMD EPYC).", "Together these used 34 vCPU-minutes."]}}